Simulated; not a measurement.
{"property": "how strain changes a hop's barrier", "host": "zinc-blende ZnSe", "formula": "ZnSe", "defect": "an interstitial Ge", "symbol": "Ge_i", "method": "Plane-wave PAW DFT, in a supercell of 256 sites with one k-point away from Γ, Gaussian smearing of 0.01 eV and no symmetry, at 0 K and without vibrations, dispersion or spin–orbit coupling. The starts are the lowest form and the highest saddle of the lowest path for long-range travel that a search with elastic bands had found in r²SCAN, without strain and with an older build. r²SCAN relaxed the atoms to 0.005 eV/Å without strain, and to 0.01 at each strain of the series. The saddle, to twice those forces, came from a minimum-mode search that tested its curvature and order once but not its ends, and was mostly followed by relaxations across that mode and our own Newton steps along it. HSE06, PBEsol and DD-r²SCAN each moved the atoms again, without strain. Each method has its own lattice and elastic constants, and its cutoff's middle is 450 eV in r²SCAN, 390 eV in HSE06, 390 eV in PBEsol and 450 eV in DD-r²SCAN. DD-r²SCAN is a dielectric-dependent global hybrid on r²SCAN, whose 15.6% of exact exchange is the inverse of r²SCAN's optical permittivity. Each relaxed cell was searched for lower electronic states. A strained one starts from the unstrained structure and magnetic order, so another form may come lower under strain. Dipoles come from the stress less the perfect supercell's, averaged over the defect's own symmetry.", "known_error": "This kind missed its check against measurements. The main methods missed five measured migration volumes, all small, by 93% of their mean size on average. Only one was in a host with a gap, germanium, where r²SCAN has the right sign but over twice the size. No saddle's anisotropy was checked. A migration volume can depend on the supercell's size, mostly in oxides and Ge. In r²SCAN a larger supercell changed 13 of 77 migration volumes by over 10% and 0.5 Å³, with a median of 19% among those. Ten of them were among the 32 in oxides, and two among the five in Ge.", "definitions": "Strain and stress are positive in tension. The conventional cell's a lies along x and its b in the plane of x and y, and tensors are listed as xx, yy, zz, yz, xz and xy. The elastic dipole is minus the formation energy's slope in the strain, with the atoms' chemical potentials fixed. The relaxation volume is that energy's slope in the pressure, where 1 Å³ is 6.24 meV/GPa. It's the crystal's change of volume at a fixed number of sites. An atom's listed neighbours are only its nearest, and may leave out bonds that are over about a tenth longer. The barrier is the saddle's energy over the lowest form's, which needn't lie beside it, and leaves out the defect's formation. The migration dipole is the saddle's less the mean over the lowest form's orientations, and a positive migration volume means that pressure raises the barrier. Under biaxial strain the crystal is a film on the named plane with a free face, and under uniaxial stress a bar along the named direction with free sides, both by linear elasticity. Slopes are for the printed orientation under each equivalent plane or direction. The series takes at each sign the one that lowers the energy most, as if the defect could turn, and does so for the form and the saddle separately, so it gives the easiest copy of this hop, which needn't be enough for long-range travel. The barrier's slopes hold only while a strain splits the lowest form's orientations by less than kT.", "notes": ["Another form lay within 0.15 eV of the lowest, and could fall below it under strain.", "This charge needn't be the stable one at a given Fermi level.", "HSE06 has no value for the lowest form, since an atom moved 0.84 Å from r²SCAN's structure.", "PBEsol has no value for the lowest form, since an atom moved 0.83 Å from r²SCAN's structure.", "HSE06 has no value for the saddle, since its run didn't finish."], "host_crystal": {"space_group": "F-43m", "a_b_c_Å": {"r²SCAN": [5.667, 5.667, 5.667], "HSE06": [5.701, 5.701, 5.701], "PBEsol": [5.634, 5.634, 5.634], "DD-r²SCAN": [5.664, 5.664, 5.664]}, "volume_per_atom_Å3": {"r²SCAN": 22.74, "HSE06": 23.16, "PBEsol": 22.35, "DD-r²SCAN": 22.71}, "bulk_modulus_GPa": {"r²SCAN": 65, "HSE06": 62, "PBEsol": 65, "DD-r²SCAN": 67}, "elastic_constants_in_r²SCAN_GPa": {"C11": 90, "C12": 53, "C44": 41}, "band_gap_eV": {"r²SCAN": 1.88, "HSE06": 2.34, "PBEsol": 1.24, "DD-r²SCAN": 2.82}, "gap_under_pressure_meV_per_GPa": {"r²SCAN": 65.6, "HSE06": 72.1, "PBEsol": 60.9, "DD-r²SCAN": 69.9}}, "lowest_form": {"charge": 0, "net_spin_μB": 0, "structure_in_r²SCAN": {"point_group_within_0.04_Å": "m", "in_words": "One Ge lies between the sites, with 1 Zn at 2.28 Å, 2 Se at 2.56 Å and 1 Zn at 2.67 Å. One Zn has 1 Ge at 2.28 Å, 1 Se at 2.32 Å and 1 Se at 2.54 Å, and lies 1.10 Å from a site of Zn, which in the perfect crystal has 4 neighbours at a mean 2.45 Å. The host's other largest moves are Se by 0.59 Å, Se by 0.52 Å, Zn by 0.50 Å and Se by 0.39 Å.", "nearest_atoms_Å": ["Zn -0.40 0.40 -0.99", "Ge 0.40 -0.40 0.99", "Se -1.95 1.95 -1.71", "Se 1.30 -1.30 -1.85", "Se -1.85 -1.29 1.84", "Se 1.29 1.85 1.84", "Zn 2.22 -2.22 0.29"]}, "Bader_charges_and_volumes_in_r²SCAN": "Ge +0.23 e and 20.9 Å³; Zn +0.52 e and 18.8 Å³; the perfect host's Se -0.84 e and 30.9 Å³; the perfect host's Zn +0.84 e and 14.6 Å³", "elastic_dipole_eV": {"r²SCAN": [10.4, 10.4, 16.6, -1.5, 1.5, 0.5], "DD-r²SCAN": [10.5, 10.5, 16.9, -1.4, 1.4, 0.3]}, "relaxation_volume_Å3": {"r²SCAN": 30.7, "DD-r²SCAN": 30.3}}, "saddle": {"charge": 0, "net_spin_μB": 0, "structure_in_r²SCAN": {"point_group_within_0.04_Å": "m", "in_words": "One Ge lies between the sites, with 1 Zn at 2.35 Å, 1 Se at 2.37 Å and 2 Zn at 2.75 Å. One Se lies between the sites, with 1 Ge at 2.37 Å, 1 Zn at 2.40 Å and 2 Zn at 2.58 Å. A site of Se, which in the perfect crystal has 4 neighbours at a mean 2.45 Å, is empty, with 2 Zn at 2.61 Å and 2 Zn at 2.83 to 2.85 Å from its middle. The host's other largest moves are Zn by 0.40 Å, Zn by 0.38 Å and Se by 0.31 Å.", "nearest_atoms_Å": ["Se 0.11 -0.81 -0.81", "Ge 0.17 0.87 0.87", "Zn -1.97 1.55 1.55", "Zn -1.91 -1.72 -1.72", "Zn 1.30 1.35 -1.59", "Zn 1.30 -1.59 1.35", "Se -0.33 2.99 2.99"]}, "Bader_charges_and_volumes_in_r²SCAN": "Ge +0.21 e and 21.9 Å³; Se -0.80 e and 28.5 Å³", "elastic_dipole_eV": {"r²SCAN": [12.4, 11.5, 11.5, 5.0, -1.1, -1.1], "PBEsol": [11.1, 11.2, 11.2, 3.7, -1.6, -1.6], "DD-r²SCAN": [12.7, 11.7, 11.7, 5.1, -1.4, -1.4]}, "relaxation_volume_Å3": {"r²SCAN": 28.9, "PBEsol": 27.4, "DD-r²SCAN": 28.7}}, "hop": {"largest_moves_between_its_ends": "Ge by (0.0, 0.9, -0.9) Å and Se by (0.0, -0.7, 0.7) Å", "barrier_eV": {"r²SCAN": 0.53, "DD-r²SCAN": 0.53}, "migration_dipole_eV": {"r²SCAN": [-0.1, -1.0, -1.0, 5.0, -1.1, -1.1], "DD-r²SCAN": [0.0, -1.0, -1.0, 5.1, -1.4, -1.4]}, "migration_volume_Å3": {"r²SCAN": -1.8, "DD-r²SCAN": -1.6}, "slopes_of_the_barrier": {"meV_per_%_of_biaxial_strain": {"(0 0 1), (0 1 0)": {"r²SCAN": 0, "DD-r²SCAN": -2}, "(1 0 0)": {"r²SCAN": 19, "DD-r²SCAN": 20}}, "meV_per_%_of_strain_under_uniaxial_stress": {"[1 1 0], [1 0 1]": {"r²SCAN": 10, "DD-r²SCAN": 13}, "[1 -1 0], [1 0 -1]": {"r²SCAN": -11, "DD-r²SCAN": -15}, "[0 1 1]": {"r²SCAN": -40, "DD-r²SCAN": -41}, "[0 1 -1]": {"r²SCAN": 59, "DD-r²SCAN": 61}}}, "classical_rates_with_an_assumed_prefactor_of_1e13_per_s": {"at_400_°C": {"log10_of_hops_per_s": {"r²SCAN": 9.1, "DD-r²SCAN": 9.1}, "factor_at_1_GPa_of_pressure": {"r²SCAN": 1.2, "DD-r²SCAN": 1.2}, "range_of_the_methods_in_decades": 0.0}}}, "agreement_of_the_methods": "Each of the defect's volumes and slopes has 2 to 3 methods. Of the 8 that aren't close to zero, they agree on every sign, and their range is a median 4% of the largest size.", "series_in_r²SCAN": {"hydrostatic_pressure": {"volume_change_%": [-1.5, 0.0, 1.5], "pressure_GPa": [1.01, 0.0, -0.94], "lowest_form": {"change_in_formation_energy_meV": [190, 0, -186], "mean_distance_from_Ge_to_its_1_nearest_Zn_Å": [2.278, 2.281, 2.286]}, "saddle": {"change_in_formation_energy_meV": [179, 0, -174], "mean_distance_from_Ge_to_its_1_nearest_Zn_Å": [2.343, 2.348, 2.353]}, "barrier_eV": [0.516, 0.527, 0.539]}, "biaxial_strain_on_(0 0 1)_unless_another_is_named": {"strain_%": [-2.0, -1.0, 0.0, 1.0, 2.0], "stress_GPa": [-1.73, -0.84, 0.0, 0.78, 1.52], "volume_change_per_unit_strain": 0.83, "lowest_form": {"plane": ["(0 0 1)", "(0 0 1)", null, "(0 1 0)", "(0 1 0)"], "change_in_formation_energy_meV": [12, 10, 0, -150, -303], "mean_distance_from_Ge_to_its_1_nearest_Zn_Å": [2.284, 2.283, 2.281, 2.286, 2.291]}, "saddle": {"plane": ["(1 0 0)", "(1 0 0)", null, "(0 0 1)", "(0 0 1)"], "change_in_formation_energy_meV": [166, 84, 0, -104, -211], "mean_distance_from_Ge_to_its_1_nearest_Zn_Å": [2.343, 2.346, 2.348, 2.35, 2.349]}, "barrier_eV": [0.681, 0.601, 0.527, 0.572, 0.619]}, "uniaxial_stress_along_[1 1 0]_unless_another_is_named": {"strain_%": [-1.0, 0.0, 1.0], "stress_GPa": [-0.83, 0.0, 0.8], "volume_change_per_unit_strain": 0.42, "lowest_form": {"direction": ["[1 -1 0]", null, "[0 1 -1]"], "change_in_formation_energy_meV": [1, 0, -95], "mean_distance_from_Ge_to_its_1_nearest_Zn_Å": [2.281, 2.281, 2.284]}, "saddle": {"direction": ["[0 1 -1]", null, "[0 1 1]"], "change_in_formation_energy_meV": [-9, 0, -91], "mean_distance_from_Ge_to_its_1_nearest_Zn_Å": [2.348, 2.348, 2.351]}, "barrier_eV": [0.516, 0.527, 0.531]}}, "run_times": ["r²SCAN relaxation and search for lower states of the perfect supercell, in the DFT code (256 atoms): 343 s on 32 vCPUs (Intel Xeon).", "r²SCAN relaxation and search for lower states, in the DFT code (257 atoms): 1,108 s on 32 vCPUs (AMD EPYC 9755).", "r²SCAN relaxations and searches for lower states under strain of the perfect supercell, in the DFT code, 7 runs (256 atoms): 743 to 1,732 s each on 32 vCPUs (AMD EPYC 9755, Intel Xeon 6975P-C).", "r²SCAN relaxations and searches for lower states under strain, in the DFT code (257 atoms): 4,976 s on 32 vCPUs (Intel Xeon 6975P-C).", "r²SCAN saddle search and search for lower states, in the DFT code (257 atoms): 10,871 s on 32 vCPUs (Intel Xeon 6975P-C).", "r²SCAN saddle searches and searches for lower states under strain, in the DFT code (257 atoms): 13,452 s on 32 vCPUs (Intel Xeon 6975P-C).", "HSE06 relaxation and search for lower states of the perfect supercell, in the DFT code (256 atoms): 89 s on one H100.", "HSE06 relaxation and search for lower states, in the DFT code (257 atoms): 127 s on one H100.", "HSE06 saddle search and search for lower states, in the DFT code, 2 runs (257 atoms): 292 to 325 s each on one H100.", "PBEsol relaxation and search for lower states of the perfect supercell, in the DFT code (256 atoms): 365 s on 32 vCPUs (AMD EPYC 9755).", "PBEsol relaxation and search for lower states, in the DFT code (257 atoms): 657 s on 32 vCPUs (Intel Xeon 6975P-C).", "PBEsol saddle search and search for lower states, in the DFT code (257 atoms): 643 s on 32 vCPUs (Intel Xeon 6975P-C).", "DD-r²SCAN relaxation and search for lower states of the perfect supercell, in the DFT code (256 atoms): 132 s on one H100.", "DD-r²SCAN relaxation and search for lower states, in the DFT code (257 atoms): 158 s on one H100.", "DD-r²SCAN saddle search and search for lower states, in the DFT code (257 atoms): 1,795 s on one H100."]}